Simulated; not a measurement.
{"formula": "Y2Sc2C3", "space_group": "C2/m", "property": "orbital make-up of the electronic states", "method": {"name": "r²SCAN, with Löwdin's projections of the states", "program": "our DFT code", "known_error": "In our tests on 61 crystals, our DFT code and VASP agreed within 0.05 eV on a centre and 1 point on a share nine times in ten, but another choice of orbitals often changes a share by 10 to 60% of itself, and typically moves a centre by 0.1 eV, or by 0.3 for an early metal's d and 0.7 for a metal's p."}, "notes": ["Our DFT code projects the states on free atoms' orbitals, made orthogonal by Löwdin's method, and our own script averages over energy, so counts and shares are approximate.", "A shell's centre is the mean energy of the middle 80% of its filled states, over all its element's atoms, and its marks are the means around their 10% and 90% points. Its count includes its share of the bonds, so a formally empty shell has one too.", "Energies are from the Fermi level, and states are counted down to −17 eV. A shell may have gaps between its marks, so its centre is a mean and needn't be a level. Weight in a distant band can pull a mark far out, and the centre too.", "Densities of states are of both spins, and are converged to about 5%, except beside narrow peaks and in dips. Those at the Fermi level are averaged over about 0.1 eV, so beside a steep edge they take in its tail.", "The rest of the states lies in shells that aren't named, such as most elements' outer s, or in no orbital, as between the atoms. Most metals' empty p shells aren't projected on, so their neighbours' counts and shares take in part of that weight.", "The d shells of Y and Sc are wide enough to take in part of the neighbours' states, so their weight in the filled states and at the Fermi level can be too high."], "values": {"filled_shells": {"Y 4d": {"electrons_per_atom": 1.8, "centre_eV": null, "lower_mark_eV": null, "upper_mark_eV": -0.7}, "Sc 3d": {"electrons_per_atom": 1.6, "centre_eV": null, "lower_mark_eV": null, "upper_mark_eV": -0.7}, "C 2p": {"electrons_per_atom": 3.5, "centre_eV": -1.43, "lower_mark_eV": -2.8, "upper_mark_eV": -0.6}}, "states_at_the_fermi_level_per_eV_per_atom": 0.11, "mean_states_per_eV_per_atom_in_ranges_from_the_fermi_level": {"−1.5 to 0 eV": 1.02, "−0.3 to 0 eV": 0.14, "0 to 0.3 eV": 0.1, "0 to 1.5 eV": 0.39}, "shares_at_the_fermi_level_percent": {"C 2p": 49, "Y 4d": 21, "Sc 3d": 18, "the rest": 13}, "states_at_the_fermi_level_per_eV_per_atom_of_its_element": {"Y 4d": 0.081, "Sc 3d": 0.069, "C 2p": 0.13}}, "structure": {"cell": {"a": 11.91, "b": 3.586, "c": 6.09, "beta": 108.01}, "sites": [["Y", "4i", 0.3822, 0, 0.1267], ["Sc", "4i", 0.1608, 0, 0.3347], ["C", "2a", 0, 0, 0], ["C", "4i", 0.2357, 0, 0.7295]], "relaxed_in": "r²SCAN", "starting_structure": "a calculated one from the Alexandria database"}, "ground_state": {"method": "r²SCAN", "program": "our DFT code", "energy_above_hull_meV_per_atom": 64, "magnetic_order": "none"}, "notes_on_the_results": {"notes": ["Part of Y 4d lies far down, among the s bands, which pull its lower mark down to −8.9 eV, and can pull its centre too, which comes out at −2.35 eV, so neither is given as a value.", "Part of Sc 3d lies far down, among the s bands, which pull its lower mark down to −7.1 eV, and can pull its centre too, which comes out at −1.86 eV, so neither is given as a value.", "Within 1.5 eV of the Fermi level the density of states, per eV and atom and averaged over about 0.1 eV, is highest (1.92) at −1.00 eV. It stays above half of that from −1.48 to −0.73 eV. Within 1.5 eV of the Fermi level it is lowest (0.094) at +0.10 eV."]}, "run_times": {"this_property": ["Our DFT code, r²SCAN single point with density of states (7 atoms, 600 k-points, 4,332-point k-mesh for the density of states): 30 s on 16 vCPUs (AMD EPYC)."]}}